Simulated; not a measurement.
{"formula": "Fe4Rh5Cu", "space_group": "P4/mmm", "property": "magnetic moments under pressure", "method": {"name": "r²SCAN, from cells of slightly less and more volume with the shape and atoms relaxed, at 0 K", "program": "dft", "known_error": "In our tests of r²SCAN on three strongly magnetic metals, the net moment's fall with pressure was within 12% of the measured one in two of them, but three times too small in YFe₂, and in 29 crystals whose d ln m/d ln V was 1 or more, another meta-GGA found no magnetic order in half, and typically differed by a factor of two in the rest."}, "notes": ["The remaining notes are on the crystal's structure and ground state.", "r²SCAN puts the magnetic metals Cr, Fe and Co too low in energy beside many of their compounds, so one that has been made can seem unstable, most of all where that element is among its competing phases.", "r²SCAN can give a metal moments that are too large, or that the real one lacks, and can choose the wrong order."], "caution": "The crystal's structure or ground state is in some doubt; see the notes after the results.", "values": {"log_moment_slope_with_log_volume": 0.26, "hydrostatic_bulk_modulus_GPa": 213}, "structure": {"cell": {"a": 3.003, "c": 14.717}, "sites": [["Fe", "2g", 0, 0, 0.1024], ["Fe", "2g", 0, 0, 0.3078], ["Rh", "1c", 0.5, 0.5, 0], ["Rh", "2h", 0.5, 0.5, 0.2017], ["Rh", "2h", 0.5, 0.5, 0.4002], ["Cu", "1b", 0, 0, 0.5]], "relaxed_in": "r²SCAN", "starting_structure": "a calculated one from the Alexandria database"}, "ground_state": {"method": "r²SCAN", "program": "dft", "energy_above_hull_meV_per_atom": 9, "magnetic_order": "ferromagnetic"}, "notes_on_the_results": {"notes": ["With 2% less and more volume (steps of 0.02 in ln V), and the shape and atoms relaxed, in the same magnetic order, the pressure changes by +4.49 and −4.05 GPa, which is a bulk modulus of 213 GPa. Each 1% of volume changes a by 0.33% and c by 0.35%.", "The integral of the spin density's size, which is 1.99 μB per atom, changes by −0.52% when squeezed and by +0.52% when stretched, so d ln m/d ln V is 0.26. The net moment changes by −0.050 and +0.053 μB per formula unit.", "The remaining notes are on the crystal's structure and ground state.", "The ground state leaves out spin–orbit coupling, which is strong on Rh, and can change or remove the moments, and with them the order and any gap."]}, "run_times": {"this_property": ["r²SCAN relaxation in a fixed cell, 5 runs (10 atoms, 676 k-points, spin-polarised): from 18 s to 48 s (both of those: 3 steps) on 16 vCPUs, summing to 2.8 min."]}}